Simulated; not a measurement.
{"material": "amorphous La₂Hf₂O₇", "defect": "interstitial Ag", "method": "These results are calculated by density functional theory, in the hybrid HSE06 unless a key names another functional. The film is modelled by 6 periodic cells, with no surface, which were chosen from 8 for a low energy and a wide gap. First the learned potential PET-MAD-S 1.6 quenched them from the melt at about 80 K/ps, with springs to keep hot anions from pairing. r²SCAN then aged each by keeping whichever of over 100 local disturbances lowered it, and r²SCAN+rVV10 relaxed it to zero stress. Plain r²SCAN then relaxed its atoms once more. Each site is a random hollow of a cell. The film only relaxes about the defect, and isn't melted or annealed with it, so an impurity that was there during growth may be bonded otherwise. The search can move the defect by a bond or more, and to another place at each charge. Our plane-wave PAW DFT code relaxed each charge at fixed volume and spin, first in r²SCAN (500 eV) from distorted starts and from the neighbouring charges' structures, and then in HSE06 (450 eV) from the best of those, and at some sites also from the bond that two holes make in the cell with nothing added, at Γ. Spin–orbit coupling and zero-point motion are left out. Charged cells have Kumagai and Oba's correction, and vertical levels that of Gake et al., both in our own code, with the film's dielectric constants from perturbation theory in r²SCAN, at Γ in one to three of its cells. A carrier that is trapped away from the defect gets a point charge of its own, even in a neutral cell. Where such a neutral has one pair and no spin, the defect's point charge is shifted by the dipole of the ions' moves. With a distant carrier the correction is rough, and can be off by more than the error stated below.", "known_error": "In our tests, mostly on vacancies, H and main-group guests in oxides and nitrides, a site's thermodynamic level in HSE06 moved by 0.05 eV in VASP at the same structures (root mean square), by 0.2 in a cell four times as large, and by 0.2 with 60% more starts, which moved a mean of six sites by 0.1. Most hardly moved, and a few by 1 eV or more. Those starts moved HSE06's vertical levels by 0.4 eV, and formation energies in both HSE06 and r²SCAN by 0.2, apart from two sites in Si₃N₄. Where we compared them, HSE06's gaps of such cells lay from about 1.5 eV under measured ones (SiO₂ and AlN) to about 1 over (Nb₂O₅), so whether a level near an edge is in a real film's gap isn't settled.", "check_against_measurements": "In HSE06, eleven vertical levels in amorphous oxides were 0.9 eV from measured absorption, photoemission and detrapping energies (root mean square), which misses our bar of 0.6, though an absorption also has the attraction that these leave out. The error in a change was 1.2 eV, against 2.1 for predicting none. HSE06's thermodynamic levels in two silicate glasses failed against redox potentials in melts: under 80% of pairs were in order, and changes were worse than predicting none. A melt compensates each charge and these cells don't, and the errors follow the defect's charge, by about 1 eV for each unit.", "definitions": "A level is the Fermi level at which two relaxed charges are equal in energy, whatever barrier lies between them. A vertical level keeps the atoms of its first charge, and has no attraction between electron and hole. Each method's edges are its own highest filled and lowest empty levels of the same cell with nothing added. They can be tail states, and they and the film's own traps can lie on the miscoordinated atoms that a fast quench leaves. U is the level at which a charge gains an electron less that at which it loses one. It is given only at sites where every carrier is on or beside the defect, and the spin on the Ag changes in both steps with no bond between anions made or broken, so its mean needn't be the difference of the mean levels. A carrier counts as spread if under about half of it lies in a sphere of 15 atoms' volume. So small a cell can't hold a shallow, hydrogen-like state. A state with no unpaired electron is spin-restricted. Some vertical levels' final states were also tried with two unpaired electrons, of parallel or opposed spins, and the lowest that is on or beside the defect counts. Each method has its own state of each charge, which is the lowest that it found before any correction, except that one with a spread carrier has to be 0.7 eV lower to count, and one with a carrier trapped elsewhere 0.5 eV. Charges that weren't tried can be lower, as the film itself can trap further carriers. A bond is any contact within 0.45 Å of the covalent radii's sum that no third atom bridges at over 80°. But two cations, or two anions, that have two N or O neighbours in common count as bonded only if they share a filled orbital near the gap. Formation energies have the Fermi level at the method's own valence edge, and exchange atoms with fcc Ag. They leave out what the glass itself gained, where undoing the defect shows a gain. If the Ag held all the change, its formal valence would be the charge.", "charges_tried": ["+3", "+2", "+1", "0", "−1"], "sites": 6, "levels": [{"charges": "+3/+2", "above_valence_edge_in_hse06_ev": null, "below_conduction_edge_in_hse06_ev": null, "above_valence_edge_by_site_in_hse06_ev": [null, null, 1.05, 0.73, 0.75, 1.84], "above_valence_edge_where_all_carriers_are_on_or_beside_the_defect_in_hse06_ev": null, "above_valence_edge_in_r2scan_ev": null, "notes_on_hse06": ["At 2 of the 6 sites there is no value, as at charge +3 two holes may do better in the bond that they make in the cell with nothing added, which the search didn't settle.", "At 1 of the 6 sites a carrier lies mainly on the film's atoms beyond the defect's first neighbours at charge +3, in a trap that the film has anyway or that the defect made."]}, {"charges": "+2/+1", "above_valence_edge_in_hse06_ev": {"mean": 0.86, "standard_deviation": 0.24, "sites": 6}, "below_conduction_edge_in_hse06_ev": {"mean": 4.48, "standard_deviation": 0.19, "sites": 6}, "above_valence_edge_by_site_in_hse06_ev": [0.54, 0.78, 1.06, 0.77, 1.21, 0.78], "above_valence_edge_in_r2scan_ev": {"mean": 0.3, "standard_deviation": 0.28, "sites": 6}}, {"charges": "+1/0", "above_valence_edge_in_hse06_ev": {"mean": 4.18, "standard_deviation": 0.4, "sites": 6}, "below_conduction_edge_in_hse06_ev": {"mean": 1.16, "standard_deviation": 0.35, "sites": 6}, "above_valence_edge_by_site_in_hse06_ev": [3.58, 4.29, 3.89, 4.33, 4.72, 4.26], "above_valence_edge_in_r2scan_ev": {"mean": 3.32, "standard_deviation": 0.4, "sites": 6}}, {"charges": "0/−1", "above_valence_edge_in_hse06_ev": {"mean": 3.55, "standard_deviation": 0.34, "sites": 6}, "below_conduction_edge_in_hse06_ev": {"mean": 1.78, "standard_deviation": 0.3, "sites": 6}, "above_valence_edge_by_site_in_hse06_ev": [3.44, 3.49, 3.04, 3.81, 4.04, 3.48], "above_valence_edge_in_r2scan_ev": {"mean": 2.74, "standard_deviation": 0.34, "sites": 6}}, {"charges": "+3/+1", "above_valence_edge_in_hse06_ev": null, "below_conduction_edge_in_hse06_ev": null, "above_valence_edge_by_site_in_hse06_ev": [null, null, 1.05, 0.75, 0.98, 1.31], "above_valence_edge_where_all_carriers_are_on_or_beside_the_defect_in_hse06_ev": null, "above_valence_edge_in_r2scan_ev": null, "notes_on_hse06": ["At 2 of the 6 sites there is no value, as at charge +3 two holes may do better in the bond that they make in the cell with nothing added, which the search didn't settle.", "At 1 of the 6 sites a carrier lies mainly on the film's atoms beyond the defect's first neighbours at charge +3, in a trap that the film has anyway or that the defect made."]}, {"charges": "+1/−1", "above_valence_edge_in_hse06_ev": {"mean": 3.86, "standard_deviation": 0.34, "sites": 6}, "below_conduction_edge_in_hse06_ev": {"mean": 1.47, "standard_deviation": 0.3, "sites": 6}, "above_valence_edge_by_site_in_hse06_ev": [3.51, 3.89, 3.47, 4.07, 4.38, 3.87], "above_valence_edge_in_r2scan_ev": {"mean": 3.03, "standard_deviation": 0.34, "sites": 6}}], "vertical_levels": [{"from_charge": "+3", "to_charge": "+2", "above_valence_edge_in_hse06_ev": null, "below_conduction_edge_in_hse06_ev": null, "above_valence_edge_by_site_in_hse06_ev": [null, null, 2.58, 2.25, 2.08, null], "notes_on_hse06": ["At 3 of the 6 sites there is no value, as a carrier lay away from the defect, the orbital nearest the gap wasn't the defect's, the changed state wasn't found on it, a calculation failed, or a relaxed state is in doubt. Any mean leaves such sites out."]}, {"from_charge": "+2", "to_charge": "+3", "above_valence_edge_in_hse06_ev": {"mean": -0.43, "standard_deviation": 0.08, "sites": 4}, "below_conduction_edge_in_hse06_ev": {"mean": 5.78, "standard_deviation": 0.05, "sites": 4}, "above_valence_edge_by_site_in_hse06_ev": [null, -0.55, -0.39, -0.39, -0.4, null], "notes_on_hse06": ["At 2 of the 6 sites there is no value, as a carrier lay away from the defect, the orbital nearest the gap wasn't the defect's, the changed state wasn't found on it, a calculation failed, or a relaxed state is in doubt. Any mean leaves such sites out.", "At 4 of the 6 sites it lies within the valence band."]}, {"from_charge": "+2", "to_charge": "+1", "above_valence_edge_in_hse06_ev": {"mean": 2.26, "standard_deviation": 0.21, "sites": 6}, "below_conduction_edge_in_hse06_ev": {"mean": 3.07, "standard_deviation": 0.18, "sites": 6}, "above_valence_edge_by_site_in_hse06_ev": [1.96, 2.26, 2.43, 2.15, 2.56, 2.19]}, {"from_charge": "+1", "to_charge": "+2", "above_valence_edge_in_hse06_ev": {"mean": -0.23, "standard_deviation": 0.17, "sites": 5}, "below_conduction_edge_in_hse06_ev": {"mean": 5.58, "standard_deviation": 0.15, "sites": 5}, "above_valence_edge_by_site_in_hse06_ev": [null, -0.35, -0.1, -0.32, 0.01, -0.37], "notes_on_hse06": ["At 1 of the 6 sites there is no value, as a carrier lay away from the defect, the orbital nearest the gap wasn't the defect's, the changed state wasn't found on it, or a calculation failed. Any mean leaves such sites out.", "At 4 of the 6 sites it lies within the valence band."]}, {"from_charge": "+1", "to_charge": "0", "above_valence_edge_in_hse06_ev": {"mean": 4.95, "sites": 1}, "below_conduction_edge_in_hse06_ev": {"mean": 0.3, "sites": 1}, "above_valence_edge_by_site_in_hse06_ev": [4.95, null, null, null, null, null], "notes_on_hse06": ["At 5 of the 6 sites there is no value, as a carrier lay away from the defect, the orbital nearest the gap wasn't the defect's, the changed state wasn't found on it, or a calculation failed. Any mean leaves such sites out."]}, {"from_charge": "0", "to_charge": "+1", "above_valence_edge_in_hse06_ev": {"mean": 2.7, "standard_deviation": 0.5, "sites": 6}, "below_conduction_edge_in_hse06_ev": {"mean": 2.63, "standard_deviation": 0.48, "sites": 6}, "above_valence_edge_by_site_in_hse06_ev": [2.38, 2.96, 1.85, 2.96, 3.2, 2.84]}, {"from_charge": "0", "to_charge": "−1", "above_valence_edge_in_hse06_ev": {"mean": 4.72, "standard_deviation": 0.37, "sites": 6}, "below_conduction_edge_in_hse06_ev": {"mean": 0.61, "standard_deviation": 0.36, "sites": 6}, "above_valence_edge_by_site_in_hse06_ev": [4.39, 4.99, 4.15, 4.94, 5.08, 4.76]}, {"from_charge": "−1", "to_charge": "0", "above_valence_edge_in_hse06_ev": {"mean": 2.36, "standard_deviation": 0.35, "sites": 6}, "below_conduction_edge_in_hse06_ev": {"mean": 2.97, "standard_deviation": 0.31, "sites": 6}, "above_valence_edge_by_site_in_hse06_ev": [2.4, 2.16, 2.03, 2.73, 2.83, 2.02]}], "u_by_charge_in_hse06_ev": {"+2": null, "+1": {"mean": 3.32, "standard_deviation": 0.31, "sites": 6}, "0": {"mean": -0.63, "standard_deviation": 0.27, "sites": 6}}, "states_in_hse06": [{"charge": "+3", "sites_by_where_its_carriers_lie": null, "sites_where_it_is_the_lowest_of_the_charges_tried_somewhere_in_the_gap": 4, "sites_where_the_lowest_charge_is_unknown_as_one_has_no_energy": 2, "sites_by_unpaired_electrons": null, "sites_with_a_new_bond_between_anions": null, "bonds_of_the_added_Ag": null, "formation_energy_in_r2scan_ev": null}, {"charge": "+2", "sites_by_where_its_carriers_lie": {"on or beside the defect": 6}, "sites_where_it_is_the_lowest_of_the_charges_tried_somewhere_in_the_gap": 3, "sites_where_the_lowest_charge_is_unknown_as_one_has_no_energy": 2, "sites_by_unpaired_electrons": {"1": 6}, "sites_by_element_with_most_spin": {"Ag": 5, "O": 1}, "spin_on_the_added_Ag_where_the_state_has_unpaired_electrons": {"mean": 0.39, "standard_deviation": 0.05, "sites": 6}, "bonds_of_the_added_Ag": {"O": {"mean_number": 4.2, "mean_length_angstrom": 2.21}, "La": {"mean_number": 0.3, "mean_length_angstrom": 3.19}}, "formation_energy_in_r2scan_ev": {"mean": -0.51, "standard_deviation": 0.93, "sites": 6}}, {"charge": "+1", "sites_by_where_its_carriers_lie": {"on or beside the defect": 6}, "sites_where_it_is_the_lowest_of_the_charges_tried_somewhere_in_the_gap": 4, "sites_where_the_lowest_charge_is_unknown_as_one_has_no_energy": 2, "sites_by_unpaired_electrons": {"0": 6}, "bonds_of_the_added_Ag": {"O": {"mean_number": 3.3, "mean_length_angstrom": 2.34}, "La": {"mean_number": 1.0, "mean_length_angstrom": 3.0}}, "formation_energy_in_r2scan_ev": {"mean": -0.21, "standard_deviation": 0.68, "sites": 6}}, {"charge": "0", "sites_by_where_its_carriers_lie": {"on or beside the defect": 6}, "sites_where_it_is_the_lowest_of_the_charges_tried_somewhere_in_the_gap": 0, "sites_where_the_lowest_charge_is_unknown_as_one_has_no_energy": 2, "sites_by_unpaired_electrons": {"1": 6}, "sites_by_element_with_most_spin": {"Ag": 6}, "spin_on_the_added_Ag_where_the_state_has_unpaired_electrons": {"mean": 0.4, "standard_deviation": 0.05, "sites": 6}, "bonds_of_the_added_Ag": {"O": {"mean_number": 2.2, "mean_length_angstrom": 2.38}, "La": {"mean_number": 1.5, "mean_length_angstrom": 2.97}, "Hf": {"mean_number": 0.7, "mean_length_angstrom": 2.98}}, "formation_energy_in_r2scan_ev": {"mean": 3.12, "standard_deviation": 0.56, "sites": 6}}, {"charge": "−1", "sites_by_where_its_carriers_lie": {"on or beside the defect": 6}, "sites_where_it_is_the_lowest_of_the_charges_tried_somewhere_in_the_gap": 4, "sites_where_the_lowest_charge_is_unknown_as_one_has_no_energy": 2, "sites_by_unpaired_electrons": {"0": 6}, "bonds_of_the_added_Ag": {"La": {"mean_number": 2.3, "mean_length_angstrom": 3.05}, "Hf": {"mean_number": 1.5, "mean_length_angstrom": 2.93}, "O": {"mean_number": 0.8, "mean_length_angstrom": 2.34}}, "formation_energy_in_r2scan_ev": {"mean": 5.86, "standard_deviation": 0.71, "sites": 6}}], "film": {"cells": 6, "atoms_in_a_cell": {"Hf": 20, "La": 20, "O": 70}, "atoms_of_all_its_cells_by_number_of_bonds_in_r2scan": {"Hf": {"5": 11, "6": 97, "7": 12}, "La": {"5": 4, "6": 22, "7": 49, "8": 41, "9": 4}, "O": {"2": 1, "3": 117, "4": 283, "5": 19}}, "density_in_r2scan_rvv10_g_per_cm3": 7.65, "static_dielectric_constant_in_r2scan": 21.95, "electronic_dielectric_constant_in_r2scan": 4.19, "gap_in_hse06_ev": 5.33, "gap_in_r2scan_ev": 4.24, "cells_found_to_trap_one_hole_stably_with_nothing_added_in_hse06": "6 of 6", "level_of_that_hole_above_valence_edge_in_hse06_ev": {"mean": 0.78, "standard_deviation": 0.09, "sites": 6}, "cells_found_to_trap_one_electron_stably_with_nothing_added_in_hse06": "6 of 6", "level_of_that_electron_above_valence_edge_in_hse06_ev": {"mean": 4.6, "standard_deviation": 0.2, "sites": 6}}, "run_times": ["a batch of r²SCAN relaxations in our DFT code, 175 runs (110 to 111 atoms): 16 to 942 s each on 16 vCPUs (AMD EPYC, Intel Xeon).", "a batch of HSE06 relaxations in our DFT code, 51 runs (110 to 111 atoms): 60 to 642 s each on 16 vCPUs (AMD EPYC).", "a batch of HSE06 single points in our DFT code, 6 runs (111 atoms): 593 to 805 s each on 16 vCPUs (AMD EPYC).", "a further HSE06 single point in our DFT code (111 atoms): 333 s on 16 vCPUs (Intel Xeon).", "a further HSE06 relaxation in our DFT code, 3 runs (111 atoms): 104 to 703 s each on 16 vCPUs (Intel Xeon).", "a further r²SCAN relaxation in our DFT code, 2 runs (111 atoms): 131 to 161 s each on 16 vCPUs (Intel Xeon)."]}